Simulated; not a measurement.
{"formula": "Y5PdS4", "space_group": "C2/m", "property": "optical response and colour of a metal", "method": {"name": "r²SCAN", "program": "dft", "known_error": "In our tests on 21 metals, its reflectance near 633 nm missed the measured one by 4 percentage points in the median, but by 19 to 28 in copper, TiN and AuAl₂, and in an earlier test by 38 in VN."}, "notes": ["The spectrum is that of independent particles, without local fields or spin–orbit coupling. The free electrons' damping isn't calculated, but taken as 0.1 eV. The transitions between bands are smeared by 0.1 eV, and their lifetimes, which would smooth peaks and dips, are left out.", "A reflectance is a flat surface's at normal incidence, and the colour is that of its mirror reflection in daylight. They and ε are means over polarisations. The film is free-standing and has that mean ε, and the sunlight is AM1.5G. The sphere is far smaller than the wavelength, and a value for a range is a mean over photon energy.", "The lowest plasmon is taken as the first energy at which ε₁ rises through zero with an ε₂ under 2, or under 5 if that zero is sharp. The strongest peak of energy loss can lie far higher. Over 8 eV ε₁ often grazes zero, so the plasmon can be many eV wide, and another zero could have counted. Its energy hasn't been tested against measurement."], "structure": {"cell": {"a": 13.236, "b": 3.896, "c": 9.766, "beta": 119.84}, "sites": [["Y", "2a", 0, 0, 0], ["Y", "4i", 0.201, 0, 0.8031], ["Y", "4i", 0.4004, 0, 0.6008], ["Pd", "2c", 0, 0, 0.5], ["S", "4i", 0.199, 0, 0.2968], ["S", "4i", 0.3989, 0, 0.0948]], "relaxed_in": "r²SCAN", "starting_structure": "a calculated one from the Alexandria database"}, "values": {"unscreened_plasma_energy_of_free_electrons_eV": 2.82, "least_unscreened_plasma_energy_over_polarisations_eV": 1.95, "polarisation_of_plasmon_and_onset": "in the direction in which the crystal conducts best", "lowest_plasmon_eV": 12.85, "interband_onset_eV": null, "reflectance_percent": {"450 nm": 32, "550 nm": 46, "633 nm": 56, "650 nm": 56}, "permittivity_at_633_nm": {"ε1": -5.1, "ε2": 8.6}, "interband_ε2": {"0.5 eV": 56, "0.75 eV": 33, "1 eV": 36, "1.25 eV": 22, "1.5 eV": 14, "2 eV": 8.0, "3 eV": 3.5, "5 eV": 5.4}, "plasmonic_quality_−ε1/ε2_at_633_nm": 0.59, "colour_CIELAB": {"L*": 74, "a*": 2, "b*": 18, "C*": 18}, "sunlight_absorbed_by_an_opaque_piece_percent": 45, "daylight_through_a_10_nm_film_percent": 52, "width_of_hyperbolic_range_eV": 0.0, "absorption_of_a_small_sphere_in_water_um2_per_um3": {"400 to 700 nm": 37, "700 to 1350 nm": 7.7}, "mean_interband_ε2_from_800_to_2500_nm": 30}, "ground_state": {"method": "r²SCAN", "program": "dft", "energy_above_hull_meV_per_atom": 22, "magnetic_order": "none"}, "notes_on_the_results": {"notes": ["The free electrons' plasma energy is 2.82 eV (3.2 along b, 3.1 at 28° from a and 2.0 at 58° from c). The plasmon is given for light polarised in the direction in which the crystal conducts best. That polarisation's ε₁ first rises through zero at 2.94 eV, but with an ε₂ of 3.5 that is too damped to count as a plasmon. With such a loss a zero counts only if its width is under a fifth of its energy, and this one's width is 1.17 eV. The lowest zero that is sharp, or has little loss, is the plasmon at 12.85 eV.", "Up to 8 eV, the mean ε₂ of the transitions between bands has a local peak of 7.4 at 6.7 eV. For light polarised in the direction in which the crystal conducts best, the ε₂ of the transitions between bands is already over 1 at 0.3 eV, the lowest energy that is looked at, so no onset is given. A clear window, in which it stays under 1 just above the plasmon, is looked for only where the plasmon lies under 5 eV.", "At 633 nm, depending on the polarisation, the reflectance runs from 51 to 60%, a contrast of 10 points by the unrounded values.", "Between 0.5 and 5 eV, a small sphere of it in water absorbs with its most prominent peak at 2.76 eV, where its cross-section for each volume is 45 μm² per μm³ and ε is −1.1 + 4.6i for the polarisation that absorbs most. The sphere's plasmon needs ε₁ near −3.5 and a small ε₂.", "From 7.19 eV to 7.95 eV, ε₁ is negative for one polarisation and positive for another, and that is the widest of several such stretches. But to count as hyperbolic it has to be larger in size than ε₂ in both, and no such range is 0.05 eV wide. Within that stretch it comes nearest at 7.36 eV, where ε is −0.34 + 6.1i at 58° from c and 0.34 + 6.0i at 28° from a."]}, "run_times": {"this_property": ["r²SCAN single point with independent-particle optics (10 atoms, 288 k-points, 141 bands, k·p interpolation between the k-points): 56 s on 16 vCPUs (AMD EPYC)."]}}